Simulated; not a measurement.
{"formula": "K4Au2SbP", "space_group": "Amm2", "property": "Mössbauer parameters", "of": {"nucleus": "121Sb"}, "method": {"name": "r²SCAN+rVV10", "program": "dft", "known_error": "In our tests its isomer shifts missed 16 measured ones by 0.5 mm/s on average, and its quadrupole couplings missed 83 measured ones of various elements, three of them Sb's, by 10% in the median."}, "notes": ["The parameters are for atoms at rest. Velocities are for the γ ray of 37.13 keV. The coupling is eQVzz, for the ground level's tabulated quadrupole moment Q of −543 mb (Stone, IAEA, INDC(NDS)-0833, 2021).", "The isomer shift is against InSb, from the density at the nucleus by a straight line that is fitted to the measured shifts of 16 sites. In our tests that line put InSb itself at +0.47 mm/s, and not at zero. How well it ranks similar crystals hasn't been tested.", "Spin–orbit coupling is left out, which can move the gradients at and beside Au and Sb. In our tests it moved some heavy elements' by next to nothing, and Bi's in Bi₂Se₃ by over half.", "The remaining notes are on the crystal's structure and ground state.", "Without spin–orbit coupling, a narrow gap in r²SCAN+rVV10 of a compound of Sb, Te, Hg or Tl can be too wide as well as too narrow."], "structure": {"cell": {"a": 6.347, "b": 10.052, "c": 7.595}, "sites": [["K", "4d", 0, 0.1654, 0], ["K", "4e", 0.5, 0.1764, 0.3121], ["Au", "4c", 0.2657, 0, 0.6799], ["Sb", "2a", 0, 0, 0.4089], ["P", "2b", 0.5, 0, 0.9266]], "relaxed_in": "r²SCAN+rVV10", "starting_structure": "a calculated one from the Open Quantum Materials Database"}, "values": {"sites": {"Sb": {"isomer_shift_mm_per_s": 1.29, "quadrupole_coupling_mm_per_s": 6.06, "Vzz_1e21_V_per_m2": -13.8, "asymmetry": 0.12, "Vzz_axis": "along b"}}}, "ground_state": {"method": "r²SCAN+rVV10", "program": "dft", "energy_above_hull_meV_per_atom": 7, "magnetic_order": "none"}, "notes_on_the_results": {"notes": ["By Löwdin's projections, Sb's valence shell holds 1.72 s and 4.47 p electrons, of which the p orbital along the axis of Vzz holds 1.64 electrons, and the two across it 1.42 each on average. These counts move charge from anions to cations, so they compare only between sites with like neighbours, and to about 0.03 electron. In our tests such counts followed large changes of a gradient, but not always those of about 10%. In a few test crystals an s electron was worth about −19 mm/s of shift, and a p electron +1."]}, "run_times": {"this_property": ["r²SCAN+rVV10 single point with electric field gradients (8 atoms, 150 k-points): 28 s on 4 vCPUs (Intel Xeon).", "r²SCAN+rVV10 single point (8 atoms, 150 k-points): 48 s on 4 vCPUs (Intel Xeon).", "Together these used 5.1 vCPU-minutes."]}}